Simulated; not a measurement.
{"material": "amorphous Tm₀.₈Y₀.₂O₁.₅ on GaN", "family": "amorphous insulators on GaN and silicon carbide", "design": {"channel": "GaN", "host": "Tm", "guest": "Y", "share": 0.2, "nitrogen": 0}, "what": "band alignment of amorphous Tm₀.₈Y₀.₂O₁.₅ on GaN(0001)", "method": "The line-up is the mean of 10 stacks in r²SCAN, and the insulator's edges are the median of 6 vibrating cells in dielectric-dependent PBE0. All were quenched with the learned potential PET-MAD. The channel's edges are HSE06's, with spin–orbit coupling. The code is our DFT code, but for the channel's lattice and spin–orbit shift and the permittivity, which are VASP's. The interfaces are abrupt, with no interlayer. A stack has a gap if r²SCAN gives it over 0.3 eV at its one k-point. The others are averaged in, and the barriers are unsound if they are the majority. The optical permittivity is from r²SCAN in VASP.", "check_against_measurements": {"summary": "Barriers for holes were compared with 18 photoemission values from three groups, mostly of simple oxides on GaN. A change of insulator within one group's values was 0.63 eV off, against 1.03 eV for predicting no change, but among the metal oxides alone it was hardly better than predicting no change. Barriers for electrons failed the same check (1.6 eV off, no better than no change), and oxynitrides, the interface's own dipole and the other properties are unchecked.", "properties": {"barrier for holes": {"bar": "missed, with an error in a change of 0.63 eV, where 0.5 was allowed and predicting no change gives 1.03", "least_change_taken_as_resolved": "0.65 eV"}}, "failed": {"barrier for electrons": "an error in a change of 1.63 eV, against a bar of 0.50 and 1.60 for predicting no change"}}, "known_limit": "Against 12 measured cases on GaN and SiC, ten of this method's conduction edges were within about 0.8 eV, as often high as low. MgO's was about 3 eV too low, and that of an oxide of Al and Ti 1.5 eV too high. So a change in the barrier for electrons between insulators was no better than predicting none. Where our DFT code holds a lanthanide's 4f shell in the core, it uses pslibrary's PAW files with an added f projector. That projector was set by agreement with VASP, so a repeat in VASP isn't wholly independent.", "caveats": ["The learned potential treated Tm as Lu. DFT has Tm with its 4f shell in the core, so the edges leave out any 4f levels.", "By our own rule, a cell is partly crystallised if its cations' strongest Bragg peak is over half a perfect crystal's. Glassy ones have 0.15 to 0.4 of it, and some lie between.", "The hybrid's gaps of these glasses can miss those of real films by about 2 eV either way. Silica's is 9.9 eV against a measured 8.9 (Afanas'ev and Stesmans, 2000), and MgO's barriers on GaN are 2.3 eV for holes and 0.1 for electrons, against a measured 1.2 and 2.8 (Supardan and colleagues, 2019)."], "percent_of_stacks_with_a_gap": 100.0, "channel_gap_ev": 3.154, "values": {"electron_barrier_ev": 1.175, "hole_barrier_ev": 1.368, "insulator_gap_ev": 5.698, "density_g_cm3": 8.178, "optical_permittivity": 3.77}, "standard_errors_of_sampling": {"electron_barrier_ev": 0.135, "hole_barrier_ev": 0.099, "insulator_gap_ev": 0.097, "density_g_cm3": 0.069, "optical_permittivity": 0.029}, "partly_crystallised_but_counted_with_the_rest": {"stacks": "3 of 10", "cells_of_the_glass": "0 of 6"}, "definitions": "The barrier for holes is the channel's valence edge less the insulator's, and that for electrons is the insulator's conduction edge less the channel's. By our own rule, the glass's valence edge passes over one filled level for every 20 anions, which in oxides usually puts it 0.2 to 0.7 eV under the highest, and with nitrogen can put it further. Its conduction edge passes over up to as many empty levels that are spread over fewer than ten atoms.", "run_times": ["r²SCAN and HSE06 on the channel's crystal in our DFT code (4 atoms): 11 s on 16 vCPUs (Intel Xeon).", "melt, quench and vibrations of the glass with PET-MAD, 6 runs (100 atoms): 1,908 to 2,593 s each on 4 vCPUs (AMD EPYC).", "r²SCAN relaxation of the glass in our DFT code, 6 runs (100 atoms): 196 to 420 s each on 16 vCPUs (AMD EPYC).", "levels of the glass in our DFT code, once with HSE06 and twice with dielectric-dependent PBE0, 6 runs (100 atoms): 284 to 430 s each on 16 vCPUs (AMD EPYC, Intel Xeon).", "melt and quench of the insulator on the channel with PET-MAD, 10 runs (277 atoms): 688 to 2,051 s each on 16 vCPUs (AMD EPYC, Intel Xeon).", "r²SCAN relaxation of the stack in our DFT code, 10 runs (367 atoms): 406 to 1,724 s each on 16 vCPUs (AMD EPYC, Intel Xeon)."]}